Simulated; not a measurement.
{"formula": "C10H6CuN4NiS4", "space_group": "P4_2/mmc", "property": "electric field gradients and quadrupole couplings", "method": {"name": "r²SCAN+rVV10", "program": "our DFT code", "known_error": "In our tests on 74 crystals, none a known magnet or with a U, 83 quadrupole couplings lay typically 10% from the measured ones, but small ones can be far off, and in four salts with nearly degenerate d orbitals Fe's Mössbauer splittings were mostly 1.6 to 3 times too large."}, "notes": ["The gradients are for atoms at rest. Vzz is the tensor's principal value of largest size. A coupling is the size of eQVzz/h, for the isotope's tabulated quadrupole moment Q (Stone, IAEA, INDC(NDS)-0833, 2021). A site's number counts its element's sites in the structure's order.", "The gradient at Ni is less sure than the known error says. In our repeats of gradients over 0.3 × 10²¹ V/m² that passed our other checks, our DFT code's and VASP's sizes differed by over a quarter at 17 of 48 sites of Ni and 12 of 44 of Ir, against 4% of all others.", "The gradients are those of the magnetic state, whose order, uneven filling of the orbitals or slight distortion can give a site a gradient or an asymmetry that the structure's symmetry forbids. Where it makes a site's atoms differ, the largest is given. An NQR line leaves out the hyperfine field of that order, which would split it.", "Our tests had no ²H, and no ¹⁴N in a molecule. Where water or a CH₃, NH₃ or NH₄ group turns, a measured coupling is an average, and can be far smaller.", "The remaining notes are on the crystal's structure and ground state.", "r²SCAN+rVV10 can choose the wrong magnetic order, or give one to a crystal that really has none."], "caution": "The crystal's structure or ground state is in some doubt; see the notes after the results.", "structure": {"cell": {"a": 6.777, "c": 16.115}, "sites": [["Cu", "2e", 0, 0, 0.25], ["Ni", "2c", 0, 0.5, 0], ["C", "4h", 0.5, 0.5, 0.2127], ["C", "8o", 0, 0.3948, 0.1859], ["C", "8o", 0, 0.3986, 0.3291], ["N", "8o", 0, 0.2957, 0.2575], ["H", "4h", 0.5, 0.5, 0.1465], ["H", "8o", 0, 0.3148, 0.3861], ["S", "8o", 0, 0.2725, 0.093]], "relaxed_in": "r²SCAN+rVV10", "starting_structure": "a measured one from the Crystallography Open Database"}, "values": {"sites": {"Cu": {"Vzz_1e21_V_per_m2": -2.59, "asymmetry": 0.0, "Vzz_axis": "along c", "isotope": "63Cu", "quadrupole_coupling_size_MHz": 13.8, "highest_NQR_line_MHz": 6.89}, "Ni": {"Vzz_1e21_V_per_m2": -16.5, "asymmetry": 0.24, "isotope": "61Ni", "quadrupole_coupling_size_MHz": 64.6, "highest_NQR_line_MHz": 32.6}, "C1": {"Vzz_1e21_V_per_m2": -2.67, "asymmetry": 0.03}, "C2": {"Vzz_1e21_V_per_m2": 1.68, "asymmetry": 0.55}, "C3": {"Vzz_1e21_V_per_m2": -2.62, "asymmetry": 0.56}, "N": {"Vzz_1e21_V_per_m2": -4.74, "asymmetry": 0.27, "isotope": "14N", "quadrupole_coupling_size_MHz": 2.34, "highest_NQR_line_MHz": 1.92}, "H1": {"Vzz_1e21_V_per_m2": 3.21, "asymmetry": 0.0, "isotope": "2H", "quadrupole_coupling_size_MHz": 0.221, "highest_NQR_line_MHz": 0.166}, "H2": {"Vzz_1e21_V_per_m2": 2.85, "asymmetry": 0.11, "isotope": "2H", "quadrupole_coupling_size_MHz": 0.197, "highest_NQR_line_MHz": 0.153}, "S": {"Vzz_1e21_V_per_m2": 16.9, "asymmetry": 0.24, "isotope": "33S", "quadrupole_coupling_size_MHz": 28.4, "highest_NQR_line_MHz": 14.3}}}, "ground_state": {"method": "r²SCAN+rVV10", "program": "our DFT code", "energy_above_hull_meV_per_atom": 326, "magnetic_order": "antiferromagnetic"}, "notes_on_the_results": {"notes": ["By Löwdin's projections, Cu's d orbitals hold 9.37 electrons, and dxy + dx²−y² − (dxz + dyz)/2 − dz² is −0.52, with z along the axis of Vzz. These counts move charge from anions to cations, so they compare only between sites with like neighbours, and to about 0.03 electron. A positive imbalance makes Vzz more positive, but uneven p orbitals, which aren't counted, often outweigh it.", "The remaining notes are on the crystal's structure and ground state.", "Calculated moments can open a gap as narrow as this crystal's in one that is really a metal, as r²SCAN's do in TaSe₂, though a real gap may also be wider."]}, "run_times": {"this_property": ["Our DFT code, r²SCAN+rVV10 single point with electric field gradients (104 atoms, 64 k-points, spin-polarised): 4.4 min on 16 vCPUs (AMD EPYC).", "Our DFT code, r²SCAN+rVV10 single point (104 atoms, 64 k-points, spin-polarised): 4.1 min on 16 vCPUs (AMD EPYC).", "Together these used 2.3 vCPU-hours."]}}